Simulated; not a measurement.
{"formula": "Hf3ZrPd2", "space_group": "P4mm", "property": "electric field gradients and quadrupole couplings", "method": {"name": "r²SCAN", "program": "our DFT code", "known_error": "In our tests on 74 crystals, 83 quadrupole couplings of various elements lay typically 10% from the measured ones, and within 25% four times in five, though small ones can be far off."}, "notes": ["The gradients are for atoms at rest. Vzz is the tensor's principal value of largest size. A coupling is the size of eQVzz/h, for the isotope's tabulated quadrupole moment Q (Stone, IAEA, INDC(NDS)-0833, 2021). A site's number counts its element's sites in the structure's order.", "Spin–orbit coupling is left out, which can move the gradients at and beside Hf. In our tests it moved some heavy elements' by next to nothing, and Bi's in Bi₂Se₃ by over half."], "caution": "Some of these results are doubtful; see the notes after them.", "structure": {"cell": {"a": 3.284, "c": 10.824}, "sites": [["Hf", "1a", 0, 0, 0], ["Hf", "1a", 0, 0, 0.3128], ["Hf", "1b", 0.5, 0.5, 0.4955], ["Zr", "1b", 0.5, 0.5, 0.8135], ["Pd", "1a", 0, 0, 0.6491], ["Pd", "1b", 0.5, 0.5, 0.1547]], "relaxed_in": "r²SCAN", "starting_structure": "a calculated one from the Open Quantum Materials Database"}, "values": {"sites": {"Hf1": {"Vzz_1e21_V_per_m2": 8.74, "asymmetry": 0.0, "Vzz_axis": "along c", "isotope": "177Hf", "quadrupole_coupling_size_MHz": 712, "highest_NQR_line_MHz": 153}, "Hf2": {"Vzz_1e21_V_per_m2": 8.87, "asymmetry": 0.0, "Vzz_axis": "along c", "isotope": "177Hf", "quadrupole_coupling_size_MHz": 723, "highest_NQR_line_MHz": 155}, "Hf3": {"Vzz_1e21_V_per_m2": 8.82, "asymmetry": 0.0, "Vzz_axis": "along c", "isotope": "177Hf", "quadrupole_coupling_size_MHz": 719, "highest_NQR_line_MHz": 154}, "Zr": {"Vzz_1e21_V_per_m2": 2.35, "asymmetry": 0.0, "isotope": "91Zr", "quadrupole_coupling_size_MHz": 9.99, "highest_NQR_line_MHz": 3.0}, "Pd1": {"Vzz_1e21_V_per_m2": -6.18, "asymmetry": 0.0, "isotope": "105Pd", "quadrupole_coupling_size_MHz": 98.6, "highest_NQR_line_MHz": 29.6}, "Pd2": {"Vzz_1e21_V_per_m2": -6.54, "asymmetry": 0.0, "isotope": "105Pd", "quadrupole_coupling_size_MHz": 104, "highest_NQR_line_MHz": 31.3}}}, "ground_state": {"method": "r²SCAN", "program": "our DFT code", "energy_above_hull_meV_per_atom": 0, "magnetic_order": "none"}, "notes_on_the_results": {"notes": ["The gradient at Pd1 and Pd2 is what is left of large parts that cancel. In our repeats of gradients over 0.3 × 10²¹ V/m² that passed our other checks, our DFT code's and VASP's sizes differed by over a quarter at 3 of 36 sites of Pd and 12 of 55 of Pt.", "At Zr, Pd1 and Pd2, a coarser mesh of k-points may change the gradient by up to a quarter, or by 0.04 × 10²¹ V/m² where it is small."]}, "run_times": {"this_property": ["Our DFT code, r²SCAN single point with electric field gradients (6 atoms, 3,240 k-points): 25 s on 16 vCPUs (AMD EPYC).", "Our DFT code, r²SCAN single point with electric field gradients (6 atoms, 1,568 k-points): 49 s on 4 vCPUs (AMD EPYC).", "Together these used 9.9 vCPU-minutes."]}}